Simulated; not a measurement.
{"material": "amorphous SiO₂/largely crystalline HfO₂ with an oxide layer of Tm, at 3.6×10¹⁴ cations/cm²", "family": "thinner and thicker dipole layers between amorphous silica and largely crystalline hafnia", "design": {"dopant": "Tm", "codopant": null, "share": 50, "cations": 4}, "added_cations_1e14_per_cm2": {"Tm": 3.63}, "method": "Learned potentials made this structure. NEP89 quenched the two films, and PET-MAD relaxed them, and then, with every mass set to 25 u, melted the middle of the stack at 5000 K, held it at 3200 K for 4.5 ps, cooled it to 1400 K in 9 ps and then to 100 K, and relaxed it. r²SCAN in our DFT code at 500 eV (PAW, Γ point, dipole correction) then relaxed it for up to 12 steps, towards 0.12 eV/Å. Atoms tagged 0 stayed where the potentials put them, and those tagged 2 moved as one body. The undoped stacks' and crystalline oxides' values were calculated beforehand in our DFT code, with the same PAW files. A threshold shift is the vacuum step of a blank, which is the same stack with a layer of HfO₂, less this stack's. The learned potential is poor for open 4f shells, so it melted Lu in place of Tm, and only the DFT relaxation tells the two apart. There Tm is trivalent, with its 4f electrons held in the core, so their levels are left out of the gap. The blank's layer has as many cations as this one. What HSE06 adds to the blank is taken from a blank with eight. No cell was tested for whether bonds still join the silica to the hafnia.", "check_against_measurements": "At this dose the method failed its check. With La, Al and Y, mean shifts from the blank were 0.165 V off, where predicting no shift gives 0.166, though the three came out in the measured order. From the stack with no layer, which wasn't the check's zero, they were 0.05 V off. The measured values were interpolated or scaled from other doses, and the other elements and quantities are unchecked at this one. No measured shift was compared for Tm.", "limits": "There is no silicon channel, gate metal or fixed charge, and the layer was put at the interface by hand. The potentials have no explicit long-range electrostatics. PET-MAD's energies favour large dipoles more than r²SCAN's do, so it probably exaggerates differences between layers. The slab's free faces can set its gap. The melt's height is fixed by an assumed volume for each oxide, which the added thickness mostly repeats.", "note": "This is one small glass. Its step scatters from glass to glass by 0.6 to 1.2 V, depending on the layer, so only the mean of many is a prediction. A state's shares are as our DFT code divides it among the atoms, and another division would give other shares.", "caution": "Some of these results are doubtful; see the notes after them.", "zero_of_the_shifts": "The blank only adds HfO₂ to HfO₂, which should shift nothing, yet its vacuum step lies 0.21 ± 0.05 V from that of the stack with no layer, for an unknown cause. So the zero of these shifts is unsure by about that much, and those from the blank were mostly more negative than the measured ones. This layer's mean shift is negative from the blank and positive from the stack with no layer, so the calculation doesn't show which way it moves a threshold.", "threshold_shift_of_all_cells_V": {"mean": -0.012, "standard_error": 0.068, "cells": 128, "mean_from_the_stack_with_no_layer": 0.201}, "r2SCAN": {"vacuum_step_hafnia_less_silica_eV": -1.63, "slab_gap_eV": 4.357, "highest_filled_state_shares": {"O": 0.95, "Si": 0.0, "Hf": 0.05, "Tm": 0.0}, "lowest_empty_state_shares": {"O": 0.44, "Si": 0.01, "Hf": 0.45, "Tm": 0.1}, "threshold_shift_V": -0.208, "largest_force_left_eV_per_angstrom": 0.094, "dopants": {"Tm": {"effective_coordination_number": 5.24, "oxygen_bond_angstrom": 2.203, "share_of_its_oxygens_on_Si": 0.36, "share_of_its_oxygens_on_Hf": 0.91}}, "Si_O_Si_bridges": 39, "oxygens_on_one_Si": 19, "O_O_bonds": 0}, "structure_from_the_learned_potentials": {"cell_angstrom": [10.5, 10.5, 28.0], "elements": "O Si Si O O Si Si O O Si O O O O O O Si Si O O O O O Si O O O O O Si O O Si Si Si O O O O O Si O Si O O Si O Si O O O O O O Si Si Si O Si O Si O O O O O Si Si Si O O O O O O O Hf O O Hf Hf O Hf O Hf O O Hf O O O Hf O O Hf O Hf O O Hf O O O O Hf O O O Hf Hf O O O Hf O Hf O Hf O O O Hf O Hf O Hf O O O Hf O O Hf O O Hf O Hf O O O Hf O O O O Tm Tm Tm O O O O Tm", "tags": "0111011010010010000011001111000001011000110100110100011000110100110110001221211212112121121222211112112222122112222121112112211212111221221121221111111111", "positions_angstrom": [[3.617, 1.126, 7.44], [0.595, 3.138, 13.212], [8.68, 4.98, 12.394], [7.193, 4.365, 12.365], [2.63, 7.328, 5.613], [4.546, 6.764, 12.174], [1.364, 1.332, 10.819], [6.095, 4.151, 5.85], [5.357, 6.48, 13.522], [1.507, 3.139, 6.236], [9.418, 0.23, 6.067], [1.98, 8.158, 10.111], [2.141, 4.634, 5.997], [0.182, 6.115, 6.059], [6.06, 3.134, 10.307], [10.441, 2.784, 5.903], [6.279, 2.517, 6.04], [1.749, 6.162, 6.389], [7.219, 9.412, 6.918], [8.988, 1.961, 7.99], [3.353, 9.06, 13.133], [9.713, 4.004, 13.168], [2.459, 2.173, 5.339], [8.832, 9.543, 7.019], [5.116, 5.601, 11.01], [1.741, 3.981, 13.982], [9.376, 7.749, 10.92], [5.536, 0.001, 13.346], [9.32, 8.074, 6.623], [2.61, 7.685, 8.708], [4.846, 8.746, 6.38], [6.202, 2.205, 7.639], [6.778, 5.261, 6.84], [6.453, 2.675, 17.481], [9.443, 6.507, 6.995], [8.04, 0.767, 10.494], [8.689, 6.46, 13.126], [1.699, 2.822, 7.83], [9.465, 6.393, 8.626], [7.808, 2.2, 5.588], [9.179, 7.905, 12.522], [5.012, 7.976, 11.22], [3.26, 8.761, 6.156], [9.168, 5.178, 10.87], [5.09, 1.649, 5.323], [9.194, 1.832, 6.365], [2.697, 1.631, 9.918], [4.073, 10.221, 14.032], [9.324, 9.931, 8.518], [7.108, 6.611, 10.06], [3.969, 6.852, 9.022], [2.619, 8.9, 7.634], [6.53, 4.688, 8.34], [0.062, 1.278, 9.898], [5.806, 4.157, 11.553], [3.077, 2.262, 8.467], [6.088, 8.315, 7.286], [6.265, 6.781, 6.795], [8.715, 6.511, 10.034], [1.488, 10.464, 11.66], [3.602, 1.123, 5.809], [1.138, 2.616, 11.806], [8.343, 5.433, 6.496], [1.749, 6.509, 7.996], [4.69, 3.649, 12.565], [0.139, 8.27, 13.248], [5.746, 3.326, 8.717], [9.139, 0.883, 9.265], [5.471, 7.133, 9.853], [5.972, 8.356, 8.918], [3.092, 10.142, 5.306], [4.138, 3.494, 8.567], [4.148, 9.323, 18.462], [0.299, 7.904, 20.671], [0.347, 9.656, 22.625], [1.339, 9.499, 18.873], [1.713, 9.654, 21.15], [2.98, 6.472, 12.458], [4.796, 2.73, 18.026], [6.962, 2.647, 21.169], [7.82, 9.9, 17.421], [5.551, 0.902, 20.68], [4.757, 0.775, 18.663], [0.094, 2.53, 16.982], [9.554, 4.398, 22.261], [1.357, 7.901, 16.729], [8.406, 9.651, 22.691], [0.843, 4.327, 18.384], [8.175, 9.113, 12.87], [8.073, 4.397, 20.882], [4.101, 9.303, 15.504], [6.962, 6.148, 21.169], [3.149, 9.652, 22.685], [8.408, 6.151, 22.691], [1.713, 2.653, 21.148], [9.16, 0.49, 18.35], [5.677, 7.824, 18.589], [2.961, 0.916, 17.59], [0.342, 1.96, 14.3], [6.965, 9.649, 21.164], [1.619, 6.128, 19.032], [6.687, 9.635, 19.098], [5.592, 2.647, 22.641], [5.546, 4.397, 20.682], [1.712, 6.154, 21.15], [2.828, 7.904, 20.866], [1.442, 2.571, 19.15], [8.077, 7.899, 20.877], [9.552, 7.9, 22.26], [4.202, 4.651, 16.983], [6.958, 6.359, 19.101], [5.548, 7.893, 20.682], [8.407, 2.647, 22.694], [9.554, 0.901, 22.259], [5.593, 6.146, 22.641], [0.304, 7.595, 18.46], [0.297, 4.402, 20.669], [9.065, 1.794, 15.302], [6.252, 4.39, 17.099], [7.21, 2.797, 18.971], [0.349, 2.653, 22.626], [2.676, 9.455, 17.066], [2.274, 4.148, 17.109], [4.295, 4.401, 22.263], [5.592, 9.65, 22.632], [1.85, 8.569, 12.006], [8.111, 1.575, 13.549], [2.83, 0.902, 20.864], [6.241, 0.943, 17.286], [4.295, 7.9, 22.263], [9.32, 8.41, 17.336], [8.736, 10.384, 15.613], [0.52, 0.942, 18.347], [2.826, 4.406, 20.867], [0.348, 6.151, 22.627], [3.586, 4.677, 13.874], [0.301, 0.907, 20.669], [4.297, 0.9, 22.261], [9.822, 5.63, 17.992], [0.993, 0.008, 16.344], [8.079, 0.9, 20.874], [7.3, 0.313, 12.376], [3.15, 2.652, 22.677], [3.15, 6.154, 22.682], [4.522, 6.647, 17.53], [4.062, 3.423, 15.362], [7.931, 4.742, 18.37], [10.352, 8.948, 15.509], [2.164, 2.222, 15.749], [7.784, 2.714, 16.442], [3.696, 5.921, 15.407], [3.149, 0.945, 14.404], [6.585, 8.294, 16.811], [5.144, 7.442, 15.439]]}, "structure_after_r2SCAN": {"cell_angstrom": [10.5, 10.5, 28.0], "elements": "O Si Si O O Si Si O O Si O O O O O O Si Si O O O O O Si O O O O O Si O O Si Si Si O O O O O Si O Si O O Si O Si O O O O O O Si Si Si O Si O Si O O O O O Si Si Si O O O O O O O Hf O O Hf Hf O Hf O Hf O O Hf O O O Hf O O Hf O Hf O O Hf O O O O Hf O O O Hf Hf O O O Hf O Hf O Hf O O O Hf O Hf O Hf O O O Hf O O Hf O O Hf O Hf O O O Hf O O O O Tm Tm Tm O O O O Tm", "tags": "0111011010010010000011001111000001011000110100110100011000110100110110001221211212112121121222211112112222122112222121112112211212111221221121221111111111", "positions_angstrom": [[3.617, 1.126, 7.44], [0.57, 3.124, 13.185], [8.649, 4.953, 12.377], [7.155, 4.36, 12.366], [2.63, 7.328, 5.613], [4.527, 6.75, 12.128], [1.36, 1.332, 10.806], [6.095, 4.151, 5.85], [5.342, 6.435, 13.464], [1.507, 3.139, 6.236], [9.418, 0.23, 6.067], [1.971, 8.157, 10.102], [2.141, 4.634, 5.997], [0.182, 6.115, 6.059], [6.062, 3.126, 10.299], [10.441, 2.784, 5.903], [6.279, 2.517, 6.04], [1.749, 6.162, 6.389], [7.219, 9.412, 6.918], [8.988, 1.961, 7.99], [3.347, 9.03, 13.113], [9.669, 3.963, 13.155], [2.459, 2.173, 5.339], [8.832, 9.543, 7.019], [5.109, 5.596, 10.963], [1.687, 4.002, 13.957], [9.388, 7.715, 10.91], [5.547, -0.052, 13.331], [9.32, 8.074, 6.623], [2.61, 7.685, 8.708], [4.846, 8.746, 6.38], [6.202, 2.205, 7.639], [6.778, 5.261, 6.84], [6.439, 2.63, 17.402], [9.443, 6.507, 6.995], [8.021, 0.749, 10.47], [8.681, 6.435, 13.112], [1.699, 2.822, 7.83], [9.465, 6.393, 8.626], [7.808, 2.2, 5.588], [9.179, 7.876, 12.504], [5.013, 7.972, 11.204], [3.26, 8.761, 6.156], [9.141, 5.147, 10.856], [5.09, 1.649, 5.323], [9.194, 1.832, 6.365], [2.694, 1.623, 9.91], [4.07, 10.2, 13.997], [9.324, 9.931, 8.518], [7.108, 6.611, 10.056], [3.969, 6.852, 9.022], [2.619, 8.9, 7.634], [6.53, 4.688, 8.34], [0.045, 1.266, 9.909], [5.779, 4.152, 11.53], [3.077, 2.262, 8.467], [6.088, 8.315, 7.286], [6.265, 6.781, 6.795], [8.709, 6.489, 10.025], [1.488, 10.463, 11.651], [3.602, 1.123, 5.809], [1.135, 2.625, 11.783], [8.343, 5.433, 6.496], [1.749, 6.509, 7.996], [4.639, 3.65, 12.51], [0.139, 8.236, 13.22], [5.746, 3.326, 8.717], [9.133, 0.88, 9.256], [5.473, 7.124, 9.838], [5.972, 8.356, 8.918], [3.092, 10.142, 5.306], [4.138, 3.494, 8.567], [4.169, 9.295, 18.413], [0.301, 7.858, 20.606], [0.35, 9.609, 22.561], [1.341, 9.456, 18.822], [1.716, 9.607, 21.086], [2.96, 6.467, 12.405], [4.787, 2.683, 17.926], [6.965, 2.6, 21.105], [7.828, 9.859, 17.354], [5.554, 0.855, 20.616], [4.761, 0.749, 18.608], [0.085, 2.504, 16.933], [9.556, 4.351, 22.197], [1.366, 7.869, 16.685], [8.409, 9.605, 22.626], [0.859, 4.284, 18.322], [8.181, 9.09, 12.843], [8.076, 4.35, 20.818], [4.087, 9.304, 15.472], [6.965, 6.101, 21.104], [3.152, 9.605, 22.621], [8.41, 6.105, 22.626], [1.716, 2.606, 21.084], [9.159, 0.46, 18.283], [5.694, 7.783, 18.523], [2.96, 0.885, 17.546], [0.352, 1.928, 14.258], [6.968, 9.602, 21.1], [1.633, 6.084, 18.971], [6.716, 9.583, 19.035], [5.595, 2.601, 22.577], [5.549, 4.35, 20.618], [1.715, 6.107, 21.086], [2.831, 7.858, 20.802], [1.433, 2.533, 19.091], [8.079, 7.852, 20.813], [9.555, 7.853, 22.196], [4.204, 4.637, 16.894], [6.969, 6.313, 19.031], [5.55, 7.846, 20.618], [8.409, 2.6, 22.63], [9.557, 0.854, 22.195], [5.596, 6.099, 22.577], [0.307, 7.538, 18.399], [0.299, 4.356, 20.605], [9.075, 1.766, 15.254], [6.245, 4.35, 17.025], [7.181, 2.744, 18.904], [0.352, 2.606, 22.562], [2.678, 9.426, 17.04], [2.304, 4.089, 17.078], [4.298, 4.354, 22.198], [5.594, 9.603, 22.567], [1.836, 8.567, 11.983], [8.117, 1.525, 13.503], [2.833, 0.855, 20.8], [6.242, 0.894, 17.218], [4.298, 7.854, 22.198], [9.323, 8.369, 17.287], [8.753, 10.359, 15.56], [0.516, 0.9, 18.293], [2.829, 4.359, 20.802], [0.351, 6.105, 22.563], [3.535, 4.674, 13.814], [0.304, 0.86, 20.604], [4.299, 0.853, 22.197], [9.842, 5.603, 17.936], [1.013, -0.015, 16.294], [8.082, 0.853, 20.81], [7.291, 0.284, 12.336], [3.152, 2.606, 22.613], [3.152, 6.108, 22.618], [4.54, 6.623, 17.455], [4.043, 3.419, 15.279], [7.945, 4.681, 18.302], [10.366, 8.909, 15.463], [2.171, 2.187, 15.706], [7.784, 2.678, 16.384], [3.666, 5.916, 15.343], [3.162, 0.943, 14.334], [6.588, 8.267, 16.743], [5.139, 7.428, 15.367]]}, "notes_on_the_results": {"known_limit": "Where our DFT code holds a lanthanide's 4f shell in the core, it uses pslibrary's PAW files with an added f projector. That projector was set by agreement with VASP, so a repeat in VASP isn't wholly independent. "}, "run_times": ["melt and quench of 2 cells with the learned potential PET-MAD, 64 runs (154 atoms): 1,906 to 5,126 s each on 4 vCPUs (AMD EPYC, Intel Xeon).", "r²SCAN relaxation in our DFT code, 128 runs (154 atoms): 114 to 823 s each on 16 vCPUs (AMD EPYC, Intel Xeon).", "HSE06 single point in our DFT code, 4 runs (154 atoms): 477 to 564 s each on 16 vCPUs (AMD EPYC)."]}